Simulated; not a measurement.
{"formula": "CsBr", "space_group": "Pm-3m", "property": "band gap", "method": {"name": "HSE06, without phonons or spin–orbit coupling, but for the values that name the coupling", "program": "dft", "known_error": "In our tests on ten ionic halides to which it gave 4 to 6 eV, HSE06 was 1.1 to 2.6 eV narrower than the measured band gap."}, "notes": ["The change that spin–orbit coupling makes to the gap is from HSE06 made self-consistent with it."], "caution": "The crystal's structure or ground state is in some doubt; see the notes after the results.", "values": {"band_gap_eV": 5.78, "gap_type": "direct", "valence_top_at": "Γ", "conduction_bottom_at": "Γ", "least_direct_gap_eV": 5.78, "band_gap_with_spin_orbit_eV": 5.58, "least_direct_gap_with_spin_orbit_eV": 5.58}, "measured": ["The measured band gap is 7.3 eV, at an unstated temperature, taken here to be of the form with space group Pm-3m (quoted by Aguado et al., arXiv:cond-mat/9809176, 1998).", "A measured gap includes the effects of vibrations and of spin–orbit coupling, which usually narrow it, and an optical one is lower again by the exciton's binding. Where the gap is indirect, a value that isn't said to be direct or indirect may be the lowest direct gap.", "Measured: band gap 7.3 eV.", "Measured: band gap 7.3 eV (CsCl type, mostly low-temperature values)."], "structure": {"cell": {"a": 4.261}, "sites": [["Cs", "1a", 0, 0, 0], ["Br", "1b", 0.5, 0.5, 0.5]], "relaxed_in": "r²SCAN+rVV10", "starting_structure": "a measured one from the Crystallography Open Database"}, "ground_state": {"method": "r²SCAN+rVV10", "program": "dft", "energy_above_hull_meV_per_atom": 0, "band_gap_eV": 5.29, "magnetic_order": "none"}, "notes_on_the_results": {"notes": ["The remaining notes are on the crystal's structure and ground state.", "Only estimates put some other structures of this formula higher, so one may still be lower. They rest on stored DFT results in the DFT code's r²SCAN, shifted by a fit to the scale of the DFT code's r²SCAN+rVV10. Only the shift depends on structures that a learned potential relaxed."]}, "run_times": {"this_property": ["HSE06 single point with band energies (2 atoms, 54 k-points, bands at 3 k-points): 7 s on 16 vCPUs (AMD EPYC).", "r²SCAN+SOC single point with band energies (2 atoms, 5×5×5 k-mesh, with a search for the band edges over many further k-points): 5 s on 4 vCPUs (AMD EPYC).", "HSE06+SOC single point (2 atoms, 54 k-points): 8 s on 16 vCPUs (AMD EPYC).", "r²SCAN single point, 2 runs (2 atoms): 4 s (108 k-points) and 5 s (500 k-points) on 4 vCPUs (AMD EPYC).", "r²SCAN single point with band energies, 2 runs (2 atoms, 108 k-points): 4 s (bands at 2 k-points) and 5 s (bands at 48 k-points) on 4 vCPUs (AMD EPYC).", "Together these used 5.5 vCPU-minutes."]}}